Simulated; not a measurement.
{"formula": "LiBa2Cu3Sb4", "space_group": "P-4m2", "property": "electric field gradients and quadrupole couplings", "method": {"name": "r²SCAN", "program": "dft", "known_error": "In our tests on 74 crystals, 83 quadrupole couplings of various elements lay typically 10% from the measured ones, and within 25% four times in five, though small ones can be far off."}, "notes": ["The gradients are for atoms at rest. Vzz is the tensor's principal value of largest size. A coupling is the size of eQVzz/h, for the isotope's tabulated quadrupole moment Q (Stone, IAEA, INDC(NDS)-0833, 2021). A site's number counts its element's sites in the structure's order.", "Spin–orbit coupling is left out, which can move the gradients at and beside Sb. In our tests it moved some heavy elements' by next to nothing, and Bi's in Bi₂Se₃ by over half."], "caution": "Some of these results are doubtful; see the notes after them.", "structure": {"cell": {"a": 4.719, "c": 10.852}, "sites": [["Li", "1a", 0, 0, 0], ["Ba", "2g", 0, 0.5, 0.241], ["Cu", "1b", 0.5, 0.5, 0], ["Cu", "2g", 0, 0.5, 0.6247], ["Sb", "1c", 0.5, 0.5, 0.5], ["Sb", "1d", 0, 0, 0.5], ["Sb", "2g", 0, 0.5, 0.8688]], "relaxed_in": "r²SCAN", "starting_structure": "a calculated one from the Alexandria database"}, "values": {"sites": {"Li": {"Vzz_1e21_V_per_m2": -0.01}, "Ba": {"Vzz_1e21_V_per_m2": 4.51, "asymmetry": 0.06, "isotope": "137Ba", "quadrupole_coupling_size_MHz": 25.7, "highest_NQR_line_MHz": 12.9}, "Cu1": {"Vzz_1e21_V_per_m2": 0.73, "asymmetry": 0.0, "Vzz_axis": "along c", "isotope": "63Cu", "quadrupole_coupling_size_MHz": 3.88, "highest_NQR_line_MHz": 1.94}, "Cu2": {"Vzz_1e21_V_per_m2": -2.53, "asymmetry": 0.13, "Vzz_axis": "along c (towards a neighbouring Sb)", "isotope": "63Cu", "quadrupole_coupling_size_MHz": 13.4, "highest_NQR_line_MHz": 6.73}, "Sb1": {"Vzz_1e21_V_per_m2": -31.4, "asymmetry": 0.0, "isotope": "121Sb", "quadrupole_coupling_size_MHz": 412, "highest_NQR_line_MHz": 124}, "Sb2": {"Vzz_1e21_V_per_m2": -32.2, "asymmetry": 0.0, "isotope": "121Sb", "quadrupole_coupling_size_MHz": 423, "highest_NQR_line_MHz": 127}, "Sb3": {"Vzz_1e21_V_per_m2": -15.0, "asymmetry": 0.08, "isotope": "121Sb", "quadrupole_coupling_size_MHz": 197, "highest_NQR_line_MHz": 58.9}}}, "ground_state": {"method": "r²SCAN", "program": "dft", "energy_above_hull_meV_per_atom": 0, "magnetic_order": "none"}, "notes_on_the_results": {"notes": ["At Cu1, a coarser mesh of k-points changes the gradient by 8%.", "By Löwdin's projections, Cu1's d orbitals hold 9.78 electrons, and dxy + dx²−y² − (dxz + dyz)/2 − dz² is +0.01, with z along the axis of Vzz; Cu2's d orbitals hold 9.75 electrons, and dxy + dx²−y² − (dxz + dyz)/2 − dz² is −0.02, with z along the axis of Vzz. These counts move charge from anions to cations, so they compare only between sites with like neighbours, and to about 0.03 electron. A positive imbalance makes Vzz more positive, but uneven p orbitals, which aren't counted, often outweigh it.", "At Li, Ba, Sb1, Sb2 and Sb3, a coarser mesh of k-points may change the gradient by up to a quarter, or by 0.04 × 10²¹ V/m² where it is small.", "At Li the asymmetry comes out as 0.00, and 7Li's coupling and highest NQR line as 0.011 and 0.005 MHz. Only Vzz is given as a value, and it shows only that the gradient is near zero, since in a metal so small a one may be mostly the k-mesh's noise."]}, "run_times": {"this_property": ["r²SCAN single point with electric field gradients, 2 runs (10 atoms): 26 s (1,620 k-points) and 40 s (768 k-points) on 16 vCPUs.", "r²SCAN single point (10 atoms, 384 k-points): 93 s on 4 vCPUs (Intel Xeon).", "Together these used 24 vCPU-minutes."]}}